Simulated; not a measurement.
{"formula": "Mg0.754Zn0.246O", "space_group": "Fm-3m", "property": "random alloy", "of": {"alloy": "Mg1-xZnxO", "x": 0.246}, "method": {"name": "r²SCAN on a special quasirandom cell of 130 atoms, at 0 K and without the entropy of mixing; the gap is HSE06's without spin–orbit coupling, self-consistent on one k-point, plus what a dense mesh adds in the end members, and with degenerate band edges averaged", "program": "The DFT code, and icet 4.0 for the arrangement"}, "notes": ["The distances are means over each shared site's 6 nearest atoms.", "The formation energy is relative to hcp Mg, hcp Zn and O₂ molecules."], "caution": "Some of these results are doubtful; see the notes after them.", "structure": {"cell": {"a": 4.221}, "sites": [[{"Mg": 0.754, "Zn": 0.246}, "4a", 0, 0, 0], ["O", "4b", 0.5, 0.5, 0.5]], "relaxed_in": "r²SCAN", "starting_structure": "one between the relaxed MgO and ZnO, both begun in the structure of MgO, which is a measured one from the Crystallography Open Database"}, "values": {"band_gap_eV": 5.03, "band_gap_with_spin_orbit_eV": 5.02, "gap_type": null, "bowing_at_this_x_eV": null, "end_members_gaps_in_this_structure_eV": {"MgO": 6.54, "ZnO": 2.74}, "mixing_energy_meV_per_atom": -2.3, "interaction_parameter_eV_per_shared_site": -0.024, "formation_energy_eV_per_atom": -2.621, "density_g_per_cm3": 4.45, "volume_Å3_per_atom": 9.4, "volume_above_vegards_law_percent": 0.1, "mean_nearest_neighbour_distances_Å": {"Mg–O": 2.1, "Zn–O": 2.13}}, "ground_state": {"method": "r²SCAN", "program": "dft", "energy_above_hull_meV_per_atom": 23}, "notes_on_the_results": {"notes": ["The valence top has only 7% of its weight at L, unlike an end member's, so the gap counts as neither direct nor indirect. It may be narrower in a larger cell.", "The bowing has no value, since a band edge is unlike the end members'. Taken as they stand, the gaps would give 6.04 eV.", "That figure is of the gap from L to Γ, which is 7.26 eV in MgO and 2.74 in ZnO.", "Among measured and predicted phases the hull is of MgO (Fm-3m) and ZnO (P6_3mc), and lies 25 meV per atom below the end members in this structure, from which the mixing energy is taken.", "The structure is the supercell's average, in MgO's symmetry, and the atoms lie up to 0.05 Å from its sites. A learned potential took the relaxation's first steps, and DFT finished it."], "on_the_method": {"known_error": "In our tests on crystals other than halides to which it gave 4 to 6 eV, HSE06 missed 14 measured band gaps by 0.4 eV on average, nearly always too narrow, and 28 edges of absorption by as much, either way."}}, "run_times": {"this_property": ["r²SCAN single point, 7 runs (2 atoms): from 5 s (8×8×8 k-mesh, spin-polarised) to 7 s (520 k-points) on 4 vCPUs, summing to 40 s.", "r²SCAN relaxation, 4 runs (2 atoms): from 4 s (432 k-points, 5 steps) to 5 s (7×7×7 k-mesh, 2 steps) on 4 vCPUs, summing to 19 s.", "r²SCAN relaxation (130 atoms, 2×2×2 k-mesh, 4 steps): 1.7 min on 16 vCPUs (Intel Xeon).", "r²SCAN single point with band energies, 6 runs (2 atoms): from 3 s (8×8×8 k-mesh, bands at 2 k-points) to 6 s (432 k-points, bands at 5 k-points) on 4 vCPUs, summing to 28 s.", "r²SCAN single point with band energies (130 atoms, 1 k-point, bands at 5 k-points): 27 s on 16 vCPUs (AMD EPYC).", "The learned potential PET-MAD, first guess at the structure, which DFT may not use (2 atoms): 15 s on 4 vCPUs (AMD EPYC).", "The learned potential PET-MAD, relaxations of the shaken end members, with the choice of their supercell (130 atoms): 50 s on 4 vCPUs (AMD EPYC).", "HSE06 single point with band energies, 4 runs (2 atoms, bands at 2 k-points): from 5 s (7×7×7 k-mesh) to 8 s (432 k-points) on 16 vCPUs (AMD EPYC), summing to 25 s.", "icet and the learned potential PET-MAD, search for a special quasirandom structure, and its relaxation to start DFT from (130 atoms): 43 s on 4 vCPUs (AMD EPYC).", "r²SCAN+SOC single point with band energies, 2 runs (2 atoms, 65 k-points, bands at 2 k-points): 5 s each on 4 vCPUs (AMD EPYC).", "HSE06 single point with unfolded bands (130 atoms, 1 k-point, bands at 2 k-points): 15 min on 16 vCPUs (AMD EPYC).", "Together these used 4.8 vCPU-hours.", "Its runs, timed or not, include those on its pure end members."]}}